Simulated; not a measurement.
{"formula": "K2SnBi2", "space_group": "C2/m", "property": "relaxed structure and formation energy", "method": {"name": "r²SCAN+rVV10", "program": "dft"}, "notes": ["The hull is built from a list of measured and predicted phases of these elements, in the same method. Most of those were relaxed by a learned potential and then loosely by DFT, which in a few left the potential's cell as it was.", "Without spin–orbit coupling, which lowers free atoms of Tl, Pb, Bi and Po, the cohesive energy is too high.", "A label such as K1 counts that element's sites, in the structure's order.", "The formation energy is relative to bcc K, grey Sn and rhombohedral Bi.", "Our list of phases has no other structure of this formula, so none was compared."], "caution": "Some of these results are doubtful; see the notes after them.", "structure": {"cell": {"a": 12.533, "b": 5.736, "c": 11.342, "beta": 115.71}, "sites": [["K", "4i", 0.0023, 0, 0.1722], ["K", "4i", 0.1696, 0, 0.5953], ["Sn", "4i", 0.2889, 0, 0.1572], ["Bi", "4i", 0.3605, 0, 0.936], ["Bi", "4i", 0.4689, 0, 0.6168]], "relaxed_in": "r²SCAN+rVV10", "before_relaxation": {"source": "a calculated one from the Alexandria database", "space_group": "C2/m", "cell": {"a": 12.876, "b": 5.793, "c": 11.667, "beta": 116.94}, "sites": [["K", "4i", 0.0037, 0, 0.176], ["K", "4i", 0.1703, 0, 0.5945], ["Sn", "4i", 0.2852, 0, 0.1491], ["Bi", "4i", 0.3606, 0, 0.9353], ["Bi", "4i", 0.4737, 0, 0.6179]]}}, "values": {"formation_energy_eV_per_atom": -0.378, "energy_above_hull_meV_per_atom": 21, "cohesive_energy_eV_per_atom": 2.46, "band_gap_eV": 0.0, "states_at_fermi_level_per_eV_per_atom": 0.05, "unenhanced_sommerfeld_coefficient_mJ_per_K2_per_mol_of_atoms": 0.11, "density_g_per_cm3": 5.56, "volume_Å3_per_atom": 36.73, "magnetic_order": "none", "formation_energy_with_spin_orbit_eV_per_atom": -0.376, "band_gap_with_spin_orbit_eV": 0.0, "states_at_fermi_level_with_spin_orbit_per_eV_per_atom": 0.09, "dimensions_of_bonding": 3, "is_polar": false, "nearest_neighbours_Å": {"Sn–Bi": 3.01, "K–Bi": 3.56}, "neighbours": {"K1": "7 Bi at 3.65 to 4.16 Å, 4 Sn (1 at 3.67, 2 at 3.87 and 1 at 3.93 Å) and 3 K (1 at 3.88, 1 at 4.07 and 1 at 4.32 Å)", "K2": "6 Bi at 3.56 to 3.89 Å, 5 K at 3.84 to 4.55 Å and 2 Sn at 3.89 Å", "Sn": "4 Bi (2 at 3.01 and 2 at 3.34 Å) and 6 K at 3.67 to 3.93 Å", "Bi1": "3 Sn (1 at 3.01 and 2 at 3.34 Å), 1 Bi at 3.15 Å and 6 K at 3.56 to 4.16 Å", "Bi2": "1 Sn at 3.01 Å, 1 Bi at 3.07 Å (Sn–Bi–Bi 101°) and 7 K (3 at 3.65, 2 at 3.66 and 2 at 3.89 Å)"}, "lowest_mixture_of_other_formulas": [{"formula": "KSnBi", "space_group": "P6_3mc", "share_of_atoms": 0.6, "formation_energy_eV_per_atom": -0.347, "structure_is_by_analogy": true}, {"formula": "KBi", "space_group": "P2_1/c", "share_of_atoms": 0.4, "formation_energy_eV_per_atom": -0.477, "structure_is_from": "the Materials Project"}], "energy_above_that_mixture_meV_per_atom": 21}, "notes_on_the_results": {"notes": ["DFT reaches this structure both by itself and after a learned potential has taken the relaxation's first steps. No distortion of lower symmetry was looked for, except any that an order of spins or orbitals brings, so the crystal may be unstable against one.", "The values with spin–orbit coupling rest on a further run, with no atom moved. All the others leave it out. The coupling's change in the states at the Fermi level is only rough, above all near a band's edge, since its tetrahedra aren't corrected for the bands' curvature. The states vary steeply with energy near the Fermi level, so their average can be far from the density at that level itself.", "The states at the Fermi level are averaged over about 0.1 eV. Its bands overlap so little that this average may be what gives it most of them, so they and the Sommerfeld coefficient are only rough.", "No moments survive from a start with parallel spins.", "Any gap is under 0.05 eV, as the valence and conduction bands touch or nearly do.", "With spin–orbit coupling it has no gap, as the valence and conduction bands overlap by at least 0.08 eV. Without it there is none, as they touch.", "Its bands, in r²SCAN+rVV10, touch or overlap only slightly, and that functional can close a real gap."], "on_the_method": {"known_error": "On compounds with a large volume per atom in our tests, it missed measured formation enthalpies by 0.06 eV per atom and volumes by 1.7% on average. Its competing phases and elements may have used any of our builds. Put on one zero, their energies agreed within 0.13 meV per atom in nine of ten, but about one magnetic run in fifty ended in another state."}}, "run_times": {"relaxation_and_ground_state": ["The learned potential PET-MAD, first guess at the structure, which DFT may not use (10 atoms): 12 s on 4 vCPUs (AMD EPYC).", "r²SCAN+rVV10 single point, 3 runs (10 atoms): from 11 s (50 k-points, light settings) to 35 s (30 k-points, spin-polarised) on 4 vCPUs (Intel Xeon), summing to 70 s.", "r²SCAN+rVV10 single point (10 atoms, 50 k-points, spin-polarised, light settings): 7 s on 16 vCPUs (Intel Xeon).", "r²SCAN+rVV10 relaxation, 3 runs (10 atoms): from 10 s (48 k-points, 6 steps) to 25 s (120 k-points, 11 steps) on 16 vCPUs (Intel Xeon), summing to 46 s.", "r²SCAN+rVV10 single point with band energies, 2 runs (10 atoms, 64 k-points): 8 s (bands at 40 k-points) and 27 s (bands at 142 k-points) on 16 vCPUs (Intel Xeon).", "r²SCAN+rVV10 single point with band energies (10 atoms, 64 k-points, bands at 10 k-points): 11 s on 4 vCPUs (Intel Xeon).", "r²SCAN+rVV10 single point with density of states (10 atoms, 64 k-points, 512-point k-mesh for the density of states): 26 s on 16 vCPUs (Intel Xeon).", "r²SCAN+rVV10+SOC single point with density of states (10 atoms, 64 k-points, 512-point k-mesh for the density of states): 5.1 min on 16 vCPUs (Intel Xeon).", "r²SCAN+rVV10+SOC single point with band energies (10 atoms, 64 k-points, bands at 12 k-points): 18 s on 16 vCPUs (Intel Xeon).", "Together these used 2.0 vCPU-hours."]}}